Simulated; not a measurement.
{"formula": "Ti3Sn2V(PO4)6", "space_group": "R3", "property": "band gap", "method": {"name": "HSE06, without phonons or spin–orbit coupling, but for the values that name the coupling", "program": "dft", "known_error": "In our tests on seven magnetic oxides of Ti or V, HSE06's gap was 0.9 to 2.2 eV wider than the measured one."}, "notes": ["The least direct gap is taken within one spin.", "HSE06 can hold up moments and open a false gap in a compound that is really a metal, as many with one d electron or a mixed valence are.", "That is with the moments along c, and is only an estimate, since a magnet's band edges may be other states in the two methods.", "Coordinates of k are in the reciprocal axes of the conventional cell.", "The remaining notes are on the crystal's structure and ground state.", "r²SCAN+U can choose the wrong magnetic order, or give one to a crystal that really has none."], "caution": "The crystal's structure or ground state is in some doubt; see the notes after the results.", "values": {"band_gap_eV": 1.63, "gap_type": "indirect, but nearly direct", "valence_top_at": "zone-boundary point k = (0, 0, 1.5)", "conduction_bottom_at": "zone-boundary point k = (0.5, 0, 0.5)", "least_direct_gap_eV": 1.65, "least_direct_gap_at": "zone-boundary point k = (0, 0.5, 1)", "band_gap_with_spin_orbit_eV": 1.63, "sizes_of_the_largest_moments_within_atomic_spheres_μB": {"V": 1.54, "Ti": 0.69}}, "structure": {"cell": {"a": 8.417, "c": 23.349}, "sites": [["Ti", "3a", 0, 0, 0], ["Ti", "3a", 0, 0, 0.2072], ["Ti", "3a", 0, 0, 0.5067], ["Sn", "3a", 0, 0, 0.3719], ["Sn", "3a", 0, 0, 0.8292], ["V", "3a", 0, 0, 0.6951], ["P", "9b", -0.0008, 0.7163, 0.1024], ["P", "9b", 0.0455, 0.3781, 0.2693], ["O", "9b", -0.0067, 0.1797, 0.2554], ["O", "9b", 0.0472, 0.8386, 0.0502], ["O", "9b", 0.0592, 0.8559, 0.7602], ["O", "9b", 0.0452, 0.2197, 0.5478], ["O", "9b", 0.1487, 0.6784, 0.8246], ["O", "9b", 0.1864, 0.4444, 0.3178], ["O", "9b", 0.1748, 0.4617, 0.6212], ["O", "9b", 0.1504, 0.6629, 0.1082]], "relaxed_in": "r²SCAN+U (U = 1.4 eV on Ti and 1 eV on V)", "starting_structure": "a calculated one from the Materials Project"}, "ground_state": {"method": "r²SCAN+U", "program": "dft", "energy_above_hull_meV_per_atom": 6, "band_gap_eV": 0.49, "band_gap_with_spin_orbit_eV": 0.49, "magnetic_order": "ferromagnetic", "kind_of_order_is_decided_in_this_method": false}, "notes_on_the_results": {"notes": ["Both edges belong to the majority spin.", "Spin–orbit coupling doesn't change the gap in r²SCAN+U on this structure, and so is taken not to change HSE06's.", "The remaining notes are on the crystal's structure and ground state.", "The magnetic order is undecided, since the lowest states are too close to rank with confidence.", "The magnetic order is in doubt, since the runs that ranked the orders may have filled the orbitals differently."]}, "run_times": {"this_property": ["HSE06 single point with band energies (36 atoms, 16 k-points, bands at 2 k-points, spin-polarised): 2.5 min on 16 vCPUs (AMD EPYC)."]}}